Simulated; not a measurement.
{"formula": "Fr2CuBrCl3", "space_group": "I4mm", "property": "magnetic ground state among collinear orders", "method": {"name": "r²SCAN+rVV10", "program": "dft", "known_error": "On oxides and halides that come out as metals without a U in our tests, it told rightly whether a magnet has a net moment or is an antiferromagnet in 25 of 44, and gave moments to 32 of 38 that have no magnetic order."}, "notes": ["The moments are spins alone, and a site's is that within a sphere whose radius is about 0.4 of its atom's shortest bond.", "A label such as Cl1 counts that element's sites, in the structure's order.", "The values with spin–orbit coupling rest on a further run, with no atom moved and the spins started along c. All the others leave it out.", "Nearly all the compounds of Fr from which the hull is built are copies of like elements' compounds, so a missing competing phase is likelier than usual.", "r²SCAN binds monovalent Cu in halides too weakly against divalent Cu and the metal, by 0.3 to 0.5 eV for each Cu atom in our tests against measurement. So it makes the real CuCl, CuBr and CuI unstable, and halides with less Cu too stable.", "Without a U, r²SCAN+rVV10 can turn an insulating oxide or halide with moments into a metal.", "r²SCAN+rVV10 can give a metal moments that are too large, or that the real one lacks, and can choose the wrong order."], "caution": "Some of these results are doubtful; see the notes after them.", "structure": {"cell": {"a": 5.14, "c": 16.833}, "sites": [["Fr", "2a", 0, 0, 0], ["Fr", "2a", 0, 0, 0.2838], ["Cu", "2a", 0, 0, 0.6375], ["Br", "2a", 0, 0, 0.7837], ["Cl", "2a", 0, 0, 0.5008], ["Cl", "4b", 0, 0.5, 0.1398]], "relaxed_in": "r²SCAN+rVV10", "starting_structure": "a guess, made by putting other elements into another crystal's structure, with its cell estimated from like compounds, by learned potentials and a fit to DFT's volumes"}, "values": {"magnetic_order": "ferromagnetic", "kind_of_order_is_decided_in_this_method": false, "net_moment_μB_per_formula_unit": 1.0, "magnetisation_T": 0.052, "site_moments_μB": {"Cu": 0.57, "Br": 0.08, "Cl1": 0.07, "Cl2": 0.11}, "spin_polarisation_at_fermi_level_percent": -100, "whole_band_gap_of_the_insulating_spin_eV": 3.9, "with_spin_orbit": {"sizes_of_spin_moments_μB": {"Cu": 0.57}, "net_spin_moment_μB_per_formula_unit": 0.99}, "without_it_on_the_same_k_points": {"sizes_of_spin_moments_μB": {"Cu": 0.57}, "net_spin_moment_μB_per_formula_unit": 1.0}, "list_of_orders": [{"order": "spins opposed in none of the Cu–Cu pairs at 5.14 Å and half at 9.17 Å", "energy_meV_per_magnetic_atom": -0.1}, {"order": "spins opposed in none of the Cu–Cu pairs at 5.14 Å and all at 9.17 Å", "energy_meV_per_magnetic_atom": 0.0}, {"order": "parallel spins", "energy_meV_per_magnetic_atom": 0}, {"order": "spins opposed in 1/4 of the Cu–Cu pairs at 5.14 Å and 3/4 at 9.17 Å", "energy_meV_per_magnetic_atom": 13.0}, {"order": "spins opposed in all of the Cu–Cu pairs at 5.14 Å and half at 9.17 Å", "energy_meV_per_magnetic_atom": 53}]}, "ground_state": {"method": "r²SCAN+rVV10", "program": "dft", "energy_above_hull_meV_per_atom": 35}, "notes_on_the_results": {"notes": ["By their coarse meshes of k-points, the list's energies can be several meV off.", "The polarisation is averaged over about 0.1 eV, and is negative since it favours the minority spin.", "The magnetic order is undecided, since the lowest states are too close to rank with confidence. One of them has opposed spins and no net moment, and the values are for another. The pairs that Cl bridges at over 140° are Cu–Cl–Cu at 5.14 Å (178°).", "This is the lowest state found from seven collinear starts. The list's distances and energies, per Cu, are from rougher runs with fewer k-points, on the structure relaxed from parallel spins. With the full k-points, and relaxed only where that promised a gain, the best other state lies 0.2 meV per Cu higher. The list leaves out further states, from +40 up.", "The Cu ions lie on a symmetry axis and, by a rough count from the net moment, may have their d level partly filled, and no run started from a Jahn–Teller distortion that alternates from ion to ion. So r²SCAN+rVV10 could have missed a gap that needs such a distortion, or an order of the orbitals or charges.", "It is a half-metal, with its gap in the majority spin."]}}